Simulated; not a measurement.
{"formula": "YPtAsO", "space_group": "P4/nmm", "property": "optical response and colour of a metal", "method": {"name": "r²SCAN", "program": "dft", "known_error": "In our tests on 21 metals, its reflectance near 633 nm missed the measured one by 4 percentage points in the median, but by 19 to 28 in copper, TiN and AuAl₂, and in an earlier test by 38 in VN."}, "notes": ["The spectrum is that of independent particles, without local fields or spin–orbit coupling. The free electrons' damping isn't calculated, but taken as 0.1 eV. The transitions between bands are smeared by 0.1 eV, and their lifetimes, which would smooth peaks and dips, are left out.", "A reflectance is a flat surface's at normal incidence, and the colour is that of its mirror reflection in daylight. They and ε are means over polarisations. The film is free-standing and has that mean ε, and the sunlight is AM1.5G. The sphere is far smaller than the wavelength, and a value for a range is a mean over photon energy. The dip is the lowest clear local minimum from 390 to 750 nm, and its place is only rough.", "The lowest plasmon is taken as the first energy at which ε₁ rises through zero with an ε₂ under 2, or under 5 if that zero is sharp. The strongest peak of energy loss can lie far higher."], "values": {"unscreened_plasma_energy_of_free_electrons_eV": 4.08, "least_unscreened_plasma_energy_over_polarisations_eV": 0.75, "polarisation_of_plasmon_and_onset": "across c", "lowest_plasmon_eV": 1.86, "interband_onset_eV": null, "width_of_clear_window_above_plasmon_eV": 0.04, "reflectance_percent": {"450 nm": 35, "550 nm": 19, "633 nm": 15, "650 nm": 16}, "permittivity_at_633_nm": {"ε1": 4.3, "ε2": 1.2}, "dip_in_reflectance": {"wavelength_nm": 620, "reflectance_percent": 15}, "interband_ε2": {"0.5 eV": 16, "0.75 eV": 18, "1 eV": 13, "1.25 eV": 3.5, "1.5 eV": 0.88, "2 eV": 1.1, "3 eV": 8.5, "5 eV": 7.0}, "colour_CIELAB": {"L*": 52, "a*": 1, "b*": -21, "C*": 21}, "sunlight_absorbed_by_an_opaque_piece_percent": 53, "daylight_through_a_10_nm_film_percent": 77, "width_of_hyperbolic_range_eV": 0.89, "absorption_of_a_small_sphere_in_water_um2_per_um3": {"400 to 700 nm": 8.1, "700 to 1350 nm": 19}, "mean_interband_ε2_from_800_to_2500_nm": 10}, "structure": {"origin_choice": 2, "cell": {"a": 4.128, "c": 7.922}, "sites": [["Y", "2c", 0.25, 0.25, 0.3744], ["Pt", "2a", 0.75, 0.25, 0], ["As", "2c", 0.25, 0.25, 0.824], ["O", "2b", 0.75, 0.25, 0.5]], "relaxed_in": "r²SCAN", "starting_structure": "a guess, made by putting other elements into a known structure and scaling its cell"}, "ground_state": {"method": "r²SCAN", "program": "dft", "energy_above_hull_meV_per_atom": 190, "magnetic_order": "none"}, "notes_on_the_results": {"notes": ["The free electrons' plasma energy is 4.08 eV (5.0 across c and 0.7 along c). The plasmon is given for light polarised across c, where the crystal conducts best. With the transitions between bands, the lowest plasmon lies at 1.86 eV, where that polarisation's ε₁ rises through zero and ε₂, with the free electrons' part, is 1.2. By axis, the lowest plasmons are: 1.86 eV across c and 6.56 eV (a zero at 0.16 eV is too damped) along c.", "Up to 8 eV, the mean ε₂ of the transitions between bands has local peaks of 19 at 0.8 eV, 13 at 3.8 eV and 7.5 at 5.1 eV. For light polarised across c, the ε₂ of the transitions between bands is already over 1 at 0.3 eV, the lowest energy that is looked at, so no onset is given. But it falls under 1 higher up. Counting only energies below 5 eV, it stays there longest from 1.45 eV, and that stretch ends at 1.89 eV. It stays under 1 from the plasmon up to 1.89 eV, which is a clear window of 0.04 eV, less than the transitions are smeared by.", "At 633 nm, by axis, ε is 1.1 + 1.6i across c and 11 + 0.55i along c. Depending on the polarisation, it reflects 9% across c and 28% along c, a contrast of 20 points by the unrounded values.", "Between 0.5 and 5 eV, a small sphere of it in water absorbs with its most prominent peak at 1.68 eV, where its cross-section for each volume is 174 μm² per μm³ and ε is −3.4 + 0.67i for the polarisation that absorbs most. The sphere's plasmon needs ε₁ near −3.5 and a small ε₂.", "From 0.90 eV to 1.79 eV the crystal is hyperbolic: ε₁ is negative for one polarisation and positive for another, and in both larger in size than ε₂. The loss matters least at 1.57 eV, where ε is −6.2 + 0.89i across c and 8.3 + 1.1i along c. Its lower end is set by the negative ε₁, and just beyond it ε is −30 + 31i across c. Its upper end is set by the negative ε₁, and just beyond it ε is −0.91 + 0.92i across c. The next widest such range is from 0.30 to 0.75 eV."]}, "run_times": {"this_property": ["r²SCAN single point with independent-particle optics (8 atoms, 432 k-points, 113 bands, k·p interpolation between the k-points): 71 s on 4 vCPUs (AMD EPYC)."]}}